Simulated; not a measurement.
{"formula": "La2CoCu", "space_group": "P4/mmm", "property": "Bader charges", "method": {"name": "r²SCAN, with Bader's analysis of the density", "program": "our DFT code", "known_error": "In our tests on over 100 crystals, our DFT code's and VASP's mean charges of an element differed by 0.01 e in the median, and by about 0.3 e at most, in perchlorates, where our DFT code's match a calculation with all the electrons."}, "notes": ["A Bader charge is not an oxidation state: in a salt it's usually smaller, and in an alloy it also counts how the atoms share the space.", "Our own script averages the atoms' charges, and gives any maximum of the density on a bond between two like atoms of a non-metal or metalloid to those atoms.", "Electrons between the atoms, as in an electride, count as an atom's unless the density has a maximum there.", "The remaining notes are on the crystal's structure and ground state.", "r²SCAN puts the magnetic metals Cr, Fe and Co too low in energy beside many of their compounds, so one that has been made can seem unstable, most of all where that element is among its competing phases.", "r²SCAN can give a metal moments that are too large, or that the real one lacks, and can choose the wrong order."], "values": {"mean_charges_e": {"La": 1.15, "Co": -1.19, "Cu": -1.1}, "mean_basin_volumes_Å3": {"La": 23.5, "Co": 23.3, "Cu": 23.9}}, "structure": {"cell": {"a": 3.589, "c": 7.311}, "sites": [["La", "2g", 0, 0, 0.2417], ["Co", "1c", 0.5, 0.5, 0], ["Cu", "1d", 0.5, 0.5, 0.5]], "relaxed_in": "r²SCAN", "starting_structure": "a guess, made by putting other elements into a known structure and scaling its cell"}, "ground_state": {"method": "r²SCAN", "program": "our DFT code", "energy_above_hull_meV_per_atom": 84, "magnetic_order": "antiferromagnetic"}, "run_times": {"this_property": ["Our DFT code, r²SCAN single point with Bader charges (8 atoms, 484 k-points, spin-polarised): 2.3 min on 4 vCPUs (Intel Xeon)."]}}